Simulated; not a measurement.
{"fragment": "MoF5", "formula": "MoF5", "covered_by": "Al*, 16 in the cell, or 14.3 a nm²", "face": "Mo(110)", "about": "Part of a network of reactions for the thermal atomic layer deposition of Mo on itself. The slab was cut from the crystal at rev-vdW-DF2's lattice (a = 3.149 Å), and is 6.7 Å thick, with its lowest 50% of atoms held. In rev-vdW-DF2's tests of this slab with Cl, CO and an adatom, a finer k-mesh than the energies' moved an energy of adsorption by up to 0.03 eV (1.5%), a wider cell (where the site was the same) by 0.02 eV (0.8%), and more held layers by 0.02 eV (0.9%), where the percentages are of those energies' mean size. ", "method": "Plane-wave PAW DFT in our DFT code. rev-vdW-DF2 made the structures and vibrations, from starts that learned potentials proposed, and r²SCAN+rVV10, optB88-vdW and RPBE are single points on those structures. optB88-vdW is close kin to rev-vdW-DF2, so their agreement shows little. RPBE has no dispersion, so it binds large fragments too weakly, to the slab and to each other. A star marks what is adsorbed. Energies are electronic, with no zero-point energy unless they say so. PET-MAD ran with D3 dispersion. The slab is Mo64, with its lowest 32 atoms held, in a cell of 1.12 nm² by 25 Å, with a dipole correction. Its k-mesh is 2×2 shifted for structures and 3×3 for energies, which are extrapolated from a Gaussian smearing of 0.2 eV. Each energy had a search for lower electronic states. rev-vdW-DF2's also tested for a magnet, and the other methods have spin only where it found one. In a bond or a structure the slab's atoms are marked (s) and the layer's (l), and z is from the slab's highest atom under the layer alone. Atoms count as bonded within 1.22 times the sum of their covalent radii plus 0.1 Å, and hollows of different stacking aren't told apart. Wavenumbers are with the slab held still, so by the reduced mass the stretch of a bond to one of its atoms is too low, by up to about half where that atom is much the lighter. The layer is held still too, so the stretch of a heavy atom's bond to one of its light atoms can be several times too low. The layer serves as the surface. Its atoms stay near their places in the lowest arrangement found in which all touch the slab, and none of the slab's moves by over about 1.8 Å. Each energy is taken against that layer alone. Whatever the equation names is added to the whole layer. Whether such a layer would form, or last at a process's temperature, isn't tested here.", "the_layer_alone_in_rev-vdW-DF2": {"copies_by_their_bonds": {"Al to 3 Mo": 16}, "contacts_of_bonding_length_between_copies": {"Al–Al": 48}}, "known_errors": ["Against 9 binding energies of H, O and small molecules on Ru, Rh and Ir, derived from measurements, the mean absolute error was 0.33 eV (29% of the mean size) in rev-vdW-DF2, 0.49 (43%) in r²SCAN+rVV10, 0.33 (29%) in optB88-vdW and 0.29 (25%) in RPBE. In rev-vdW-DF2, all of them were too strong. RPBE's error is mostly that of NH₃ and two alkanes, which it binds too weakly or not at all. In rev-vdW-DF2, 7 differences between them of over 0.2 eV (0.61 on average) were 25% off, and 100% had the right sign. So rev-vdW-DF2 missed our pass mark (0.2 eV and 25%, with differences under 50% off and 85% right in sign). Trends between faces are barely tested. No measured case had a halogen, a precursor or a large ligand, or was on Mo or a compound.", "In all 26 whole reactions that were checked against tabulated enthalpies (of metal halides, carbonyls and RuO₄), all four methods put the way from the gaseous precursor to the film too far uphill, by a mean 1.6 to 1.9 eV a molecule (47% to 57% of the mean size). Their spread doesn't show this error, and how it's shared among the steps is unknown.", "That check is of clean faces. Among spectators only two values were checked, water's binding among O on Ru and CO's barrier to burning among O on Rh (with 0.44 of a layer, against the measured 0.5), and the mean absolute error was 0.18 eV (20% of the mean size) in rev-vdW-DF2, 0.33 (37%) in r²SCAN+rVV10, 0.18 (21%) in optB88-vdW and 0.27 (30%) in RPBE. These are too few for a pass.", "A lower arrangement may exist. A fragment that is no step's reactant has seldom had such a start.", "Of 161 random states and tops on covered faces, a search twice as long from another seed found one lower by over 0.1 eV for 29 (18%), by 1.12 eV at most, and only a higher one for 25. It found one for 1 of the 2 that had none.", "In 14 random cases with no spin in the narrower cells, VASP's r²SCAN+rVV10 gave the saddles' heights over their two ends within 0.008 eV of this program's on average (1.0% of their mean size), and 0.04 eV at worst."], "search": "The learned potential PET-MAD relaxed 112 starts, and then 96 changes to the lowest. The starts brought the free molecule down onto the layer, and as that could bond its centre to the surface, 72 more were docked. Another learned potential relaxed the lowest again, with more starts. DFT relaxed 5 of the proposed structures.", "reaction": "MoF5(g) → MoF5*", "its_energy_eV": {"covered": {"rev-vdW-DF2": -3.63, "r²SCAN+rVV10": -4.24, "optB88-vdW": -3.86, "RPBE": -2.11, "range": "2.13 eV, 62% of their mean size (0.61 eV without RPBE)", "signs": "agree"}, "clean": {"rev-vdW-DF2": -4.0, "r²SCAN+rVV10": -4.52, "optB88-vdW": -4.08, "RPBE": -2.62}}, "rise_from_the_clean_face_eV": {"rev-vdW-DF2": 0.37, "r²SCAN+rVV10": 0.28, "optB88-vdW": 0.22, "RPBE": 0.51, "range": "0.29 eV, 84% of their mean size (0.15 eV without RPBE)", "signs": "agree"}, "in_rev-vdW-DF2": {"bonded": "Mo to 4 Al; F to 1 Al (×5)", "bonded_on_the_clean_face": "Mo to 4 Mo; F to 1 Mo (×4)", "bonds_to_the_slab_Å": {"Mo1–Al(l)": [2.33, 2.96, 3.02, 3.02], "F2–Al(l)": [1.82], "F3–Al(l)": [1.83], "F4–Al(l)": [1.84], "F5–Al(l)": [1.9], "F6–Al(l)": [1.83]}, "own_bonds_Å": {"Mo1–F2": 2.15, "Mo1–F3": 2.14, "Mo1–F4": 2.3, "Mo1–F5": 2.15, "Mo1–F6": 2.15}, "bader_charge_e": -3.71, "bader_charges_e": {"Mo1": 0.47, "F2": -0.83, "F3": -0.83, "F4": -0.86, "F5": -0.83, "F6": -0.84}, "work_function_eV": {"the_layer_alone": 4.59, "with_it": 4.68}, "structure_Å": "Mo1 0.00 0.00 4.02; F2 -1.28 1.73 4.07; F3 2.04 -0.63 4.08; F4 0.12 -2.30 3.89; F5 -2.02 -0.73 4.14; F6 1.23 1.76 3.98; Al(l) 1.42 1.91 2.17; Al(l) 2.36 -0.71 2.28; Al(l) -1.40 1.92 2.26; Al(l) -0.34 -0.50 1.77; Al(l) 0.43 -3.10 2.27; Al(l) -2.92 -0.93 2.49"}, "doubts": ["Some of these results are doubtful; see the notes after them."], "notes_on_the_results": {"doubts": ["In rev-vdW-DF2 2 of 5 starts of MoF5* didn't stay as they were. The lowest of those became MoF4* + F*, 0.56 eV below the given state, which may be short-lived.", "On PET-MAD 99 of 112 starts of MoF5* broke up, so it may split as it lands. Its state is only the lowest that stayed whole.", "In rev-vdW-DF2 4 of 5 starts of MoF5* on the clean face didn't stay as they were. The lowest of those became MoF4* + F*, 0.76 eV below the given state, which may be short-lived.", "On PET-MAD 55 of 64 starts of MoF5* on the clean face broke up, so it may split as it lands. Its state is only the lowest that stayed whole."]}, "run_times": ["a search for a fragment's layers with the learned potential PET-MAD (82 atoms): 610 s on 16 vCPUs (AMD EPYC).", "anneals by molecular dynamics, and relaxations with a learned potential, and not DFT (80 atoms): 119 s on one shared H100.", "relaxations with a learned potential, and not DFT, 2 runs (80 to 86 atoms): 1 to 72 s each on one shared H100.", "rev-vdW-DF2 relaxation of a slab in our DFT code, 8 runs (80 to 86 atoms): 33 to 652 s each on 16 vCPUs (AMD EPYC, Intel Xeon).", "rev-vdW-DF2 single point on a slab in our DFT code, with a search for lower electronic states, 5 runs (80 to 86 atoms): 21 to 792 s each on 16 vCPUs (AMD EPYC, Intel Xeon).", "a search for a fragment's poses with the learned potential PET-MAD (86 atoms): 1,146 s on 16 vCPUs (AMD EPYC).", "r²SCAN+rVV10 single point on a slab in our DFT code, with a search for lower electronic states, 2 runs (80 to 86 atoms): 193 to 339 s each on 16 vCPUs (AMD EPYC, Intel Xeon).", "optB88-vdW single point on a slab in our DFT code, with a search for lower electronic states, 2 runs (80 to 86 atoms): 53 s each on 16 vCPUs (AMD EPYC).", "RPBE single point on a slab in our DFT code, with a search for lower electronic states, 2 runs (80 to 86 atoms): 50 to 62 s each on 16 vCPUs (AMD EPYC, Intel Xeon).", "rev-vdW-DF2 force constants of an adsorbate by finite differences in our DFT code (86 atoms): 1,389 s on 16 vCPUs (Intel Xeon)."]}